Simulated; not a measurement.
{"formula": "K2MnRh2S6", "space_group": "C2/m", "property": "magnetocrystalline anisotropy and orbital moments", "method": {"name": "r²SCAN with spin–orbit coupling, in the projected form, by second variation", "program": "dft", "known_error": "On insulators with first-row d³ or high-spin d⁵ ions in our tests, it missed the measured anisotropy by up to 0.35 meV per magnetic atom. On eight of those in the DFT code, second variation missed by up to 0.13 meV, which was half of that crystal's measured value, and gave the wrong sign for one with a tiny anisotropy. r²SCAN has no unique form for spins that can tilt. On 60 random magnets with small cells, in the DFT code but with older PAW data and coarser k-meshes, the spin–orbit part in its multicollinear form, which we trust less, differed from the projected form's by a median of 21%, and had the other sign for 6. In the projected form, second variation came within 10% of self-consistent runs for 56 of the 58 of those that had both."}, "notes": ["These values belong to the calculated collinear order, which may well not be the real one, and another order would have others.", "The anisotropy is for 0 K, and includes the dipolar energy. We haven't tested the orbital moments against measurements.", "An element's sites are numbered as they come in the structure.", "The remaining notes are on the crystal's structure and ground state.", "r²SCAN can choose the wrong magnetic order, or give one to a crystal that really has none."], "caution": "The crystal's structure or ground state is in some doubt; see the notes after the results.", "values": {"anisotropy_constant_MJ_per_m3": 0.0057, "anisotropy_energy_meV_per_magnetic_atom": 0.0084, "easy_axis": "[0.40 0.40 1]", "hard_axis": "[1 −0.06 0.01]", "direction_is_clear_of_the_known_error": false, "orbital_moments_μB": {"spins along [0.40 0.40 1]": {"Mn": 0.001}, "spins along [−0.11 1 −0.88]": {"Mn": 0.004}}}, "structure": {"cell": {"a": 6.143, "b": 10.659, "c": 7.497, "beta": 106.16}, "sites": [["K", "4g", 0, 0.1679, 0], ["Mn", "2c", 0, 0, 0.5], ["Rh", "4h", 0, 0.3326, 0.5], ["S", "4i", 0.2748, 0, 0.33], ["S", "8j", 0.2237, 0.1647, 0.6695]], "relaxed_in": "r²SCAN", "starting_structure": "a calculated one from the Alexandria database"}, "ground_state": {"method": "r²SCAN", "program": "dft", "energy_above_hull_meV_per_atom": 0, "magnetic_order": "antiferromagnetic"}, "notes_on_the_results": {"notes": ["In the calculated order, spins are opposed in 2/3 of the Mn–Mn pairs at 6.15 Å and in none at 7.50 Å. The real crystal's pattern can be another.", "Spin–orbit coupling is added to the collinear state by second variation. In r²SCAN the spin moments within atomic spheres are Mn ±3.08, S1 ±0.05, S2 ±0.05 μB. Without spin–orbit coupling, and on a rough k-mesh, the gap is about 1.1 eV.", "The easiest direction comes out as [0.40 0.40 1]. Spins along [−0.11 1 −0.88] cost 0.0084 meV per magnetic atom more, and along [1 −0.06 0.01], the hardest, 0.0187. The barrier between the first two is K = 0.0057 MJ/m³, to within about 0.0003 from the k-points and their smearing. K is less than semilocal functionals usually miss by in an insulator, so which direction is easier isn't settled. The order has less symmetry than the crystal, and this is for the domain whose spins are reversed by the shortest step along [1 −1 0] and kept by that along [110].", "In meV per magnetic atom, the energy along [−0.11 1 −0.88] less that along [0.40 0.40 1] is made of +0.0062 from spin–orbit coupling in second variation and +0.0022 from the dipolar fields between the atoms (without a sample's shape). Half the change in each element's spin–orbit energy is K −0.0005, Mn +0.0040, Rh +0.0006, S +0.0008. That splits what two elements cause together equally between them, and would add up to the first part if second order were exact.", "Orbital moments are means over a site's atoms, projected on orthogonalised (Löwdin) atomic orbitals, in second variation, and positive where parallel to the atom's spin.", "The dipolar part is summed over the spin density of the run without spin–orbit coupling. It leaves out each atom's field on itself, taking an atom to be all the points that lie nearest to it. With touching spheres as the atoms, it would be +0.0030 meV per magnetic atom, in place of +0.0022.", "In its projected form, r²SCAN sees the spin density only along the direction that is being tested, so a tilt of the spins away from that direction has no exchange field.", "The finest k-mesh has 192 points, with a smearing of 0.05 eV. The directions are compared by their free energies at that smearing. The PAW data and the cutoff, of 528 eV, are the defaults of the DFT code.", "The remaining notes are on the crystal's structure and ground state.", "Without a U, the gap in r²SCAN of a compound with moments on an open d shell can be several times too narrow."]}, "run_times": {"this_property": ["r²SCAN single point (22 atoms, 24 k-points, spin-polarised): 34 s on 8 vCPUs (Intel Xeon).", "NumPy and SciPy, dipolar sum over the spin density: 22 s on 8 vCPUs (Intel Xeon).", "r²SCAN single point with force-theorem magnetic anisotropy, continued from the converged state, 2 runs (22 atoms, 24 k-points, spin-polarised): 2.2 min and 8.2 min (192-point k-mesh for the non-self-consistent bands) on 8 vCPUs (Intel Xeon).", "Together these used 91 vCPU-minutes."]}}